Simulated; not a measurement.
{"formula": "Ca6In5N", "space_group": "R-3c", "property": "electric field gradients and quadrupole couplings", "method": {"name": "r²SCAN", "program": "dft", "known_error": "In our tests on 74 crystals, 83 quadrupole couplings of various elements lay typically 10% from the measured ones, and within 25% four times in five, though small ones can be far off."}, "notes": ["The gradients are for atoms at rest. Vzz is the tensor's principal value of largest size. A coupling is the size of eQVzz/h, for the isotope's tabulated quadrupole moment Q (Stone, IAEA, INDC(NDS)-0833, 2021). A site's number counts its element's sites in the structure's order.", "Spin–orbit coupling is left out, which can move the gradients at and beside In. In our tests it moved some heavy elements' by next to nothing, and Bi's in Bi₂Se₃ by over half."], "caution": "Some of these results are doubtful; see the notes after them.", "structure": {"cell": {"a": 7.516, "c": 40.639}, "sites": [["Ca", "36f", 0.0279, 0.4509, 0.2011], ["In", "12c", 0, 0, 0.1887], ["In", "18e", 0.7682, 0, 0.25], ["N", "6b", 0, 0, 0]], "relaxed_in": "r²SCAN", "starting_structure": "a guess, made by putting other elements into another crystal's structure, and relaxing or resizing it with learned potentials"}, "values": {"sites": {"Ca": {"Vzz_1e21_V_per_m2": -2.35, "asymmetry": 0.36, "isotope": "43Ca", "quadrupole_coupling_size_MHz": 2.32, "highest_NQR_line_MHz": 0.49}, "In1": {"Vzz_1e21_V_per_m2": -3.84, "asymmetry": 0.0, "Vzz_axis": "along c", "isotope": "115In", "quadrupole_coupling_size_MHz": 71.6, "highest_NQR_line_MHz": 11.9}, "In2": {"Vzz_1e21_V_per_m2": 4.19, "asymmetry": 0.1, "Vzz_axis": "at 77° to its shortest bond (to In)", "isotope": "115In", "quadrupole_coupling_size_MHz": 78.2, "highest_NQR_line_MHz": 13.0}, "N": {"Vzz_1e21_V_per_m2": 0.21, "asymmetry": 0.0, "isotope": "14N", "quadrupole_coupling_size_MHz": 0.104, "highest_NQR_line_MHz": 0.078}}}, "ground_state": {"method": "r²SCAN", "program": "dft", "energy_above_hull_meV_per_atom": 57, "magnetic_order": "none"}, "notes_on_the_results": {"notes": ["By Löwdin's projections, In1's p orbital along the axis of Vzz holds 0.83 electrons, and the two across it 0.82 each on average; In2's p orbital along the axis of Vzz holds 0.76 electrons, and the two across it 0.84 each on average. These counts move charge from anions to cations, so they compare only between sites with like neighbours, and to about 0.03 electron. In our tests an imbalance of under 0.2 electron followed the gradient poorly.", "At Ca and N, a coarser mesh of k-points may change the gradient by up to a quarter, or by 0.04 × 10²¹ V/m² where it is small."]}, "run_times": {"this_property": ["r²SCAN single point with electric field gradients, 2 runs (24 atoms): 9 s (196 k-points) and 12 s (338 k-points) on 16 vCPUs (AMD EPYC).", "r²SCAN single point (24 atoms, 196 k-points): 27 s on 16 vCPUs (Intel Xeon).", "Together these used 13 vCPU-minutes."]}}